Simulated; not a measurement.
{"formula": "Gd3Mg3TlIn2", "space_group": "P-62m", "property": "Bader charges", "method": {"name": "r²SCAN, with Bader's analysis of the density", "program": "our DFT code", "known_error": "In our tests on over 100 crystals, our DFT code's and VASP's mean charges of an element differed by 0.01 e in the median, and by about 0.3 e at most, in perchlorates, where our DFT code's match a calculation with all the electrons."}, "notes": ["A Bader charge is not an oxidation state: in a salt it's usually smaller, and in an alloy it also counts how the atoms share the space.", "Our own script averages the atoms' charges, and gives any maximum of the density on a bond between two like atoms of a non-metal or metalloid to those atoms.", "Electrons between the atoms, as in an electride, count as an atom's unless the density has a maximum there.", "The values leave out spin–orbit coupling.", "The remaining notes are on the crystal's structure and ground state.", "r²SCAN can choose the wrong magnetic order in a metal."], "caution": "The crystal's structure or ground state is in some doubt; see the notes after the results.", "values": {"mean_charges_e": {"Gd": 1.34, "Mg": 1.34, "Tl": -2.94, "In": -2.55}, "mean_basin_volumes_Å3": {"Gd": 22.0, "Mg": 9.0, "Tl": 50.9, "In": 44.8}}, "structure": {"cell": {"a": 7.591, "c": 4.677}, "sites": [["Gd", "3f", 0.4292, 0, 0], ["Mg", "3g", 0.7574, 0, 0.5], ["Tl", "1a", 0, 0, 0], ["In", "2d", "1/3", "2/3", 0.5]], "relaxed_in": "r²SCAN", "starting_structure": "a calculated one from the Open Quantum Materials Database"}, "ground_state": {"method": "r²SCAN", "program": "our DFT code", "energy_above_hull_meV_per_atom": 1, "magnetic_order": "antiferromagnetic", "kind_of_order_is_decided_in_this_method": false}, "notes_on_the_results": {"notes": ["The remaining notes are on the crystal's structure and ground state.", "The magnetic order is undecided, since the lowest states are too close to rank with confidence."]}, "run_times": {"this_property": ["Our DFT code, r²SCAN single point with Bader charges (18 atoms, 264 k-points, spin-polarised): 3.6 min on 16 vCPUs (Intel Xeon)."]}}